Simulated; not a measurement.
{"formula": "RbCa2GaO4", "space_group": "Cmcm", "property": "effective masses", "method": {"name": "r²SCAN without spin–orbit coupling or phonons, as the bare bands' conductivity masses, averaged over each edge's carriers at 300 K", "program": "The DFT code and BoltzTraP2 26.3.1", "known_error": "We have no test on bands as narrow as its holes', whose masses depend strongly on the functional, and whose real carriers often hop as small polarons, while in our tests the electrons' masses of 12 semiconductors were 8% off HSE06's."}, "notes": ["A carrier's mass is the harmonic mean over directions.", "The distance to the next band is the least at one k-point, among the states within 0.1 eV of the edge.", "Values are capped at 50 mₑ. A heavier mass is only rough, and the interpolation's noise can make it far too light.", "Coordinates of k are in the reciprocal axes of the conventional cell.", "The remaining notes are on the crystal's structure and ground state.", "The gap in r²SCAN is typically 20 to 30% too narrow, by our tests."], "caution": "Some of these results are doubtful; see the notes after them.", "values": {"electron_mass_mₑ": 0.44, "electron_masses_by_direction_mₑ": {"along a": 0.37, "along c": 0.45, "along b": 0.54}, "electron_density_of_states_mass_mₑ": 0.44, "effective_density_of_conduction_states_at_300_K_per_cm3": 7.3e+18, "conduction_bottom_at": "Γ", "distance_to_the_next_conduction_band_eV": 0.8, "hole_mass_mₑ": 3.5, "hole_masses_by_direction_mₑ": {"along a": 1.2, "along c": 49, "along b": "over 50"}, "hole_density_of_states_mass_mₑ": 9.7, "effective_density_of_valence_states_at_300_K_per_cm3": 7.6e+20, "valence_top_at": "zone-boundary point k = (0, 1, 0)", "distance_to_the_next_valence_band_eV": 0.0}, "structure": {"cell": {"a": 3.348, "b": 12.248, "c": 11.821}, "sites": [["Rb", "4c", 0, 0.0899, 0.25], ["Ca", "8f", 0, 0.3711, 0.0342], ["Ga", "4c", 0, 0.8207, 0.25], ["O", "4a", 0, 0, 0], ["O", "4c", 0, 0.3995, 0.25], ["O", "8f", 0, 0.2493, 0.6146]], "relaxed_in": "r²SCAN", "starting_structure": "a calculated one from the Alexandria database"}, "ground_state": {"method": "r²SCAN", "program": "dft", "energy_above_hull_meV_per_atom": 53, "magnetic_order": "none"}, "notes_on_the_results": {"notes": ["Holes, whose edge lies at the zone-boundary point k = (0, 1, 0): 1.20 mₑ along a, 49.4 along c and 68 along b, with a harmonic mean of 3.47. Their density-of-states mass, with all bands and valleys, is 9.71 mₑ. At the edge's own wavevector, the next band lies 0.01 eV lower. Among the states within 0.1 eV of the edge, that vertical distance falls to zero.", "HSE06 puts the valence top near k = (0.44, 1, 0), so the holes' masses may differ from these."]}, "run_times": {"this_property": ["r²SCAN single point with band energies, 5 runs (16 atoms, 48 k-points): from 13 s (bands at 263 k-points) to 18 s (bands at 320 k-points) on 16 vCPUs (Intel Xeon), summing to 72 s.", "r²SCAN single point with band energies (16 atoms, 48 k-points, bands at 41 k-points): 35 s on 4 vCPUs (Intel Xeon).", "BoltzTraP2, band interpolation and Boltzmann transport (16 atoms, 8 bands, 574 irreducible k-points): 18 s on 4 vCPUs (AMD EPYC).", "Together these used 23 vCPU-minutes."]}}